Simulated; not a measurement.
{"formula": "Sr2ScWO6", "space_group": "R-3", "property": "a calculation that gave no result", "of": {"calculation": "a slab", "settings": {"faces": 3, "most_electrons": 3000, "hybrid_electrons": 1200, "states": true, "thickness": 12, "hybrid": true}, "face": "(1 0 -1 1)", "cut": "2 of 2"}, "method": {"name": "a slab, for the crystal as relaxed in r²SCAN+U (U = 3 eV on W)", "program": "dft"}, "notes": ["Those differ slightly, which adds to the error of any difference between the runs, and can by itself fail a check.", "The remaining notes are on the crystal's structure and ground state.", "The gap in r²SCAN+U may be too narrow, but a U on Mo or W can also open a gap in a crystal that is really a metal.", "The magnetic orders were compared without spin–orbit coupling, which is strong on W, and can change which is lowest.", "r²SCAN+U can choose the wrong magnetic order, or give one to a crystal that really has none.", "A U can give moments to a compound with one d electron that really has none, as it does the metal SrVO₃, and VO₂, whose ions really pair.", "With a U, an order of the d orbitals can distort a crystal far more than it really does."], "caution": "The crystal's structure or ground state is in some doubt; see the notes after the results.", "structure": {"cell": {"a": 5.735, "c": 13.625}, "sites": [["Sr", "6c", 0, 0, 0.251], ["Sc", "3a", 0, 0, 0], ["W", "3b", 0, 0, 0.5], ["O", "18f", 0.0079, 0.4502, 0.2467]], "relaxed_in": "r²SCAN+U (U = 3 eV on W)", "starting_structure": "a calculated one, made by putting other elements into a structure from the Materials Project or the Crystallography Open Database and relaxing it with the learned potential PET-OMat"}, "ground_state": {"method": "r²SCAN+U", "program": "dft", "energy_above_hull_meV_per_atom": 0, "magnetic_order": "antiferromagnetic"}, "notes_on_the_results": {"notes": ["The slab of (1 0 -1 1) gave no values. A run needed more time or memory than it was given.", "The remaining notes are on the crystal's structure and ground state.", "The crystal's relaxation began in space group I4/m with 10 atoms in the primitive cell, and didn't keep that symmetry.", "The lowest calculated mixture of competing phases rests on the fitted energy of W, with which that metal's compounds are usually off by 0.1 eV for each of its atoms, and seldom by over 0.3. Alloys and other metal-rich compounds of W are left out in r²SCAN+U, and one of them might lower the mixture."]}, "run_times": {"this_calculation": ["The learned potential PET-OMat, first guess at the structure, which DFT may not use (20 atoms): 10 s on 4 vCPUs (AMD EPYC).", "The learned potential PET-OMat, screening and relaxations of candidate slabs, 4 runs: from 99 s (at most 96 atoms, 1 face) to 5.9 min (at most 200 atoms, 4 faces) on 16 vCPUs, summing to 14 min.", "r²SCAN+U single point, 11 runs (spin-polarised): from 24 s (20 atoms, 100 k-points) to 30 min (60 atoms, 100 k-points, cell with vacuum) on 16 vCPUs, summing to 77 min.", "r²SCAN+U relaxation in a fixed cell, 6 runs (spin-polarised): from 42 s (20 atoms, 120 k-points, 6 steps) to 21 min (60 atoms, 12 k-points, cell with vacuum, 15 steps) on 16 vCPUs, summing to 44 min.", "r²SCAN+U single point with band energies, 3 runs (spin-polarised): from 5 s (20 atoms, 32 k-points, bands at 1 k-point) to 3.9 min (100 atoms, 15 k-points, bands at 22 k-points, cell with vacuum) on 16 vCPUs (AMD EPYC), summing to 4.1 min.", "r²SCAN+U relaxation in a fixed cell, with its SCF unconverged (80 atoms, 12 k-points, spin-polarised, cell with vacuum): 35 min on 16 vCPUs (Intel Xeon).", "r²SCAN+U relaxation in a fixed cell, unfinished (80 atoms, 12 k-points, spin-polarised, cell with vacuum): 5.0 h on 32 vCPUs (Intel Xeon).", "r²SCAN+U single point, with its SCF unconverged, 2 runs (100 atoms, 15 k-points, spin-polarised, cell with vacuum): 49 to 61 min each on 16 vCPUs (AMD EPYC).", "r²SCAN+U single point, out of memory (100 atoms, 15 k-points, spin-polarised, cell with vacuum): 6 s on 32 vCPUs (Intel Xeon).", "HSE06 single point with band energies (20 atoms, 32 k-points, bands at 2 k-points, spin-polarised): 2.3 min on 16 vCPUs (AMD EPYC).", "PBEsol+U single point, 2 runs (20 atoms, 12 k-points, spin-polarised): 11 to 12 s each on 4 vCPUs (AMD EPYC).", "PBEsol+U search for the lowest filling of the orbitals (20 atoms, 12 k-points, spin-polarised, light settings): 42 s on 4 vCPUs (AMD EPYC).", "HSE06 single point with band energies (20 atoms, 32 k-points, bands at 2 k-points, spin-polarised): 3.7 min on 16 vCPUs (AMD EPYC).", "Together these used 238 vCPU-hours."]}}